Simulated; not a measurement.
{"formula": "NbO2", "space_group": "I4_1/a", "property": "point defect", "of": {"defect": "Nb vacancy", "site": ["Nb", "16f", 0.1251, 0.3845, 0.2205]}, "method": {"name": "r²SCAN supercell at one k-point, searched from several starting structures in PBEsol, relaxed in VASP, given its energies by single points in our DFT code, corrected for its size, and set against HSE06's band edges, with VASP's changes of energy in a larger supercell of 192 atoms", "program": "VASP 6.6.1 for the supercells' structures, with our DFT code for their energies, our DFT code for the band edges and the permittivity, and pydefect 0.10.1 for the correction", "known_error": "This sort of defect wasn't checked systematically, but donors' levels deeper than 0.1 eV were 0.4 eV from measured ones on average, and anion vacancies' 0.6 eV; formation energies were 0.5 eV off for Schottky and Frenkel pairs, nearly all in halides, and a like calculation of neutral oxygen vacancies was 0.8 eV off; those tests had no larger supercell. All those tests but the oxygen vacancies' had VASP's energies for the supercells, and not our DFT code's. The cells weren't relaxed again in our DFT code, which would usually change the energies only slightly."}, "notes": ["An element's sites are numbered in the order in which the structure lists them."], "caution": "Some of these results are doubtful; see the notes after them.", "values": {"host_band_gap_eV": 1.5, "stable_charges": [3, -1], "further_charges_may_be_stable": true, "transition_levels": [{"charges": "+3/-1", "above_valence_band_eV": 1.02, "below_conduction_band_eV": 0.48}], "formation_energy_with_fermi_level_at_valence_band_top_eV": {"+3": -1.53, "+1": 0.54, "-1": 2.53}, "formation_energy_with_fermi_level_in_mid_gap_eV": 0.72, "growth_for_these_energies": {"favours_the_defect": "most", "chemical_potentials_from_elements_at_0_K_eV": {"Nb": -1.28}, "in_equilibrium_with": ["solid Nb₁₂O₂₉ from the Materials Project"]}, "opposite_growth": {"chemical_potentials_from_elements_at_0_K_eV": {"Nb": -0.76}, "in_equilibrium_with": ["solid Nb₂O₃ (structure by analogy)"], "adds_to_formation_energy_eV": 0.52}}, "structure": {"origin_choice": 2, "cell": {"a": 13.728, "c": 5.99}, "sites": [["Nb", "16f", 0.114, 0.1245, 0.4736], ["Nb", "16f", 0.1251, 0.3845, 0.2205], ["O", "16f", 0.0127, 0.3743, 0.9899], ["O", "16f", 0.0258, 0.3757, 0.5031], ["O", "16f", 0.125, 0.0129, 0.2573], ["O", "16f", 0.125, 0.0239, 0.7486]], "relaxed_in": "r²SCAN", "starting_structure": "a measured one from the Crystallography Open Database"}, "ground_state": {"method": "r²SCAN", "program": "our DFT code", "energy_above_hull_meV_per_atom": 0, "magnetic_order": "none"}, "notes_on_the_results": {"notes": ["The perfect crystal gains by a distortion that a defect or a carrier set off in another calculation, so it is probably unstable at 0 K, and these numbers are for the undistorted form.", "Charges from +3 to −1 were calculated, in a supercell of 96 atoms whose images lie 10.2 Å apart. There, at one mean-value k-point, away from Γ, VASP relaxed 28 defect structures with PBEsol, and then, with r²SCAN, the best at each charge that the defect held. A relaxation stops, often at its first step in the second functional, once it is predicted to gain under 4 meV more in the first or 8 meV in the second, and that gain is counted. One that runs out of steps may have up to 50 meV left. The size correction (after Kumagai and Oba) uses a static permittivity of 22 to 35 by axis. Each of two sites of Nb had its own search through the charges. The numbers here are for the site Nb2, on which the defect costs least in r²SCAN, to within 0.1 eV, in mid-gap.", "Aligned by the mean electrostatic potential, HSE06's valence-band top lies 0.48 eV below r²SCAN's, and its conduction-band bottom 0.33 eV above r²SCAN's, whose gap is 0.70 eV with the supercell's settings. Unless it is said below, a deep level stays put while those edges move, so its depth changes by that edge's shift.", "The formation energies and levels are from single points in our DFT code with r²SCAN, at the same k-point, on the structures that VASP relaxed: the perfect cell's and the defect's at charges of +3, +1 and −1. The elements' energies are our DFT code's too, as the chemical potentials are. The structures, the spins, the orbitals that decide which states count and the changes in the larger supercell are VASP's. So are r²SCAN's own gap and band edges above. Any other structure's energy is VASP's, plus the two codes' difference at the nearest of those charges.", "With r²SCAN, VASP also relaxed the states that are stable or nearly so in a larger supercell, of 192 atoms whose images lie 13.2 Å apart, and corrected them likewise. That changed their energies by +0.09 eV at +3, +0.22 eV at +1 and +0.03 eV at −1. The results include those changes, while the structures and any other state's energy are the first cell's. Counting from the valence-band top, the first cell alone gave (+3/+1) unsettled at 0.97 eV; (+1/−1) unsettled at 1.09 eV.", "The level (+3/−1) is where those two charges cross, but the charge +2 may be stable between them, since not every starting structure settled in the search for a distortion that traps its electron. Whatever that state's energy, the charges +3 and +1 cross 1.04 eV above the valence-band top and 0.46 eV below the conduction-band bottom. The charge of −1 may not be stable at all, since the state at a charge of 0 may lie lower.", "At a charge of +3, its 6 nearest O (at first 1.92 to 2.18 Å away) move by up to 0.3 Å outwards. At a charge of −1, its 6 nearest O (at first 1.92 to 2.18 Å away) move by up to 0.3 Å outwards.", "Not every starting structure settled in the search for a distortion that traps an electron at a charge of +3, so a lower state at a charge of +2 may have been missed.", "The levels on the other site are only for information, and are from r²SCAN's energies in the first supercell, counted from HSE06's valence-band top. On Nb1 it costs 0.23 eV more in mid-gap, and has (+2/+1) at 0.86 eV; (+1/0) not settled. So a lower state on another site may have been missed.", "These further numbers aren't settled. By r²SCAN's own states, at +3, +1 and −1, (+3/−1) lies 0.48 eV below the conduction-band bottom. With a calculated band mass of 8.5 free-electron masses, a hydrogen-like model would bind the electron at a charge of +2 by roughly 1.2 eV, though it doesn't hold for so tight an orbit. With a calculated band mass of 8.5 free-electron masses, a hydrogen-like model would bind the electron at a charge of 0 by roughly 0.13 eV, though it doesn't hold for so tight an orbit.", "O₂ is taken as no richer than at 1000 K and 1 bar, and all else is at 0 K. With the Fermi level less than 0.51 eV above the valence-band top its energy is below zero, so it would form until it had pushed the Fermi level back.", "Another form of this crystal is 3 meV per atom lower, so this one may be unstable to a distortion that this supercell can't hold.", "The remaining notes are on the crystal's structure and ground state.", "At its size, the gap in r²SCAN is typically 20 to 40% too narrow, by our tests, and can be under half the real one."]}, "run_times": {"this_property": ["Our DFT code, r²SCAN single point, 5 runs: from 17 s (48 atoms, 24 k-points) to 66 s (96 atoms, 1 k-point) on 4 vCPUs, summing to 3.1 min.", "Our DFT code, HSE06 single point with band energies, 2 runs (48 atoms, 24 k-points): 2.1 min (bands at 1 k-point) and 3.0 min (bands at 2 k-points) on 32 vCPUs (AMD EPYC).", "Our DFT code, r²SCAN single point with band energies (48 atoms, 45 k-points, bands at 4 k-points): 8 s on 16 vCPUs (AMD EPYC).", "Our DFT code, r²SCAN DFPT Γ-point phonons, permittivity and Born charges with their ground state (48 atoms, 81 k-points, 81-point k-mesh for the density and further k-points of its own for the field's response): 5.2 min on 16 vCPUs (AMD EPYC 9R45).", "pydefect, finite-size charge corrections, 31 runs: 2 to 4 s each on 4 vCPUs, summing to 82 s.", "Its runs, timed or not, include those on the perfect crystal, and any on an element, but not those behind its hull of competing phases."]}}